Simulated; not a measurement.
{"formula": "LaBiCu2O2Se2", "space_group": "P4mm", "property": "band gap", "method": {"name": "HSE06, without phonons or spin–orbit coupling, but for the values that name the coupling", "program": "dft", "known_error": "In our tests on 56 compounds of Tl, Pb or Bi, HSE06 without spin–orbit coupling missed the measured gap by 0.5 eV on average, and was usually too wide."}, "notes": ["The change that spin–orbit coupling makes to the gap is from HSE06 made self-consistent with it.", "In our tests on 16 gaps under 4 eV, HSE06 with the coupling was 0.2 eV narrower than measured on average, and it can be 1 eV narrower in an ionic crystal.", "The remaining notes are on the crystal's structure and ground state.", "r²SCAN binds monovalent Cu in oxides too weakly against divalent Cu and the metal, by about 0.1 eV for each Cu atom in our test against measurement. So it makes Cu₂O unstable against CuO and Cu, though the real one is stable.", "The ground state's two gaps alone don't show whether spin–orbit coupling has inverted the bands."], "caution": "Some of these results are doubtful; see the notes after them.", "structure": {"cell": {"a": 3.994, "c": 8.902}, "sites": [["La", "1a", 0, 0, 0], ["Bi", "1b", 0.5, 0.5, 0.2795], ["Cu", "2c", 0.5, 0, 0.6483], ["O", "2c", 0.5, 0, 0.1498], ["Se", "1a", 0, 0, 0.4843], ["Se", "1b", 0.5, 0.5, 0.8223]], "relaxed_in": "r²SCAN", "starting_structure": "a calculated one from the Open Quantum Materials Database"}, "values": {"band_gap_eV": 1.01, "gap_type": "indirect", "valence_top_at": "Γ", "conduction_bottom_at": "Z", "least_direct_gap_eV": 1.05, "least_direct_gap_at": "Z", "band_gap_with_spin_orbit_eV": 0.69, "least_direct_gap_with_spin_orbit_eV": 0.74}, "ground_state": {"method": "r²SCAN", "program": "dft", "energy_above_hull_meV_per_atom": 8, "band_gap_eV": 0.44, "band_gap_with_spin_orbit_eV": 0.22, "magnetic_order": "none"}, "notes_on_the_results": {"notes": ["In so narrow a gap the coupling may have inverted the bands, which this calculation doesn't check."]}, "run_times": {"this_property": ["HSE06 single point with band energies (8 atoms, 147 k-points, bands at 3 k-points): 21 s on 16 vCPUs (AMD EPYC).", "HSE06+SOC single point with band energies, 2 runs (8 atoms, 147 k-points): 91 s (bands at 2 k-points) and 2.6 min (bands at 5 k-points) on 32 vCPUs (AMD EPYC).", "Together these used 2.3 vCPU-hours."]}}